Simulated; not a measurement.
{"formula": "LaMg2Ga", "space_group": "Cmcm", "property": "relaxed structure and formation energy", "method": {"name": "r²SCAN", "program": "dft", "known_error": "On alloys and other crystals with few anions or none in our tests, it missed measured formation enthalpies by 0.05 eV per atom and volumes by 1.5% on average. Its competing phases and elements may have used any of our builds. Put on one zero, their energies agreed within 0.13 meV per atom in nine of ten, but about one magnetic run in fifty ended in another state."}, "notes": ["A learned potential took the relaxation's first steps, and DFT finished it. No distortion of lower symmetry was looked for, except any that an order of spins or orbitals brings, so the crystal may be unstable against one.", "The hull is built from a list of measured and predicted phases of these elements, in the same method. Most of those were relaxed by a learned potential and then loosely by DFT, which in a few left the potential's cell as it was.", "The states at the Fermi level are averaged over about 0.1 eV.", "The formation energy is relative to double hcp La, hcp Mg and α-Ga.", "Our list of phases has no other structure of this formula, so none was compared."], "values": {"formation_energy_eV_per_atom": -0.369, "energy_above_hull_meV_per_atom": 48, "cohesive_energy_eV_per_atom": 2.92, "band_gap_eV": 0.0, "states_at_fermi_level_per_eV_per_atom": 0.26, "unenhanced_sommerfeld_coefficient_mJ_per_K2_per_mol_of_atoms": 0.62, "density_g_per_cm3": 4.33, "volume_Å3_per_atom": 24.64, "magnetic_order": "none", "dimensions_of_bonding": 3, "is_polar": false, "nearest_neighbours_Å": {"Mg–Ga": 2.84, "La–Ga": 3.21}, "neighbours": {"La": "3 Ga (1 at 3.21 and 2 at 3.35 Å), 10 Mg (4 at 3.35, 2 at 3.51 and 4 at 3.67 Å) and 2 La at 4.13 Å [2 more Ga at 4.05 Å]", "Mg": "3 Ga (1 at 2.84 and 2 at 2.86 Å), 4 Mg (1 at 2.93, 1 at 3.26 and 2 at 3.49 Å) and 5 La (2 at 3.35, 1 at 3.51 and 2 at 3.67 Å)", "Ga": "6 Mg (2 at 2.84 and 4 at 2.86 Å) and 3 La (1 at 3.21 and 2 at 3.35 Å)"}, "lowest_mixture_of_other_formulas": [{"formula": "LaMgGa", "space_group": "P-62m", "share_of_atoms": 0.574, "formation_energy_eV_per_atom": -0.548, "structure_is_from": "the Materials Project"}, {"formula": "La2Mg17", "space_group": "P6_3/mmc", "share_of_atoms": 0.279, "formation_energy_eV_per_atom": -0.093, "structure_is_from": "the Materials Project"}, {"formula": "LaMg2Ga2", "space_group": "I4/mmm", "share_of_atoms": 0.147, "formation_energy_eV_per_atom": -0.523, "structure_is_from": "OQMD"}], "energy_above_that_mixture_meV_per_atom": 48}, "structure": {"cell": {"a": 4.669, "b": 11.226, "c": 7.521}, "sites": [["La", "4c", 0, 0.0756, 0.25], ["Mg", "8f", 0, 0.3597, 0.0555], ["Ga", "4c", 0, 0.7898, 0.25]], "relaxed_in": "r²SCAN", "before_relaxation": {"source": "a calculated one from the Alexandria database", "space_group": "Cmcm", "cell": {"a": 4.69, "b": 11.178, "c": 7.562}, "sites": [["La", "4c", 0, 0.0781, 0.25], ["Mg", "8f", 0, 0.3629, 0.0554], ["Ga", "4c", 0, 0.7898, 0.25]]}}, "notes_on_the_results": {"notes": ["No moments survive from a start with parallel spins.", "It has no gap, as the valence and conduction bands overlap, by at least 0.40 eV."]}, "run_times": {"relaxation_and_ground_state": ["The learned potential PET-MAD, first guess at the structure, which DFT may not use (8 atoms): 10 s on 4 vCPUs (Intel Xeon).", "r²SCAN single point, 4 runs (8 atoms): from 9 s (192 k-points, light settings) to 16 s (192 k-points, spin-polarised, light settings) on 4 vCPUs (AMD EPYC), summing to 53 s.", "r²SCAN relaxation (8 atoms, 240 k-points, 6 steps): 9 s on 16 vCPUs (AMD EPYC).", "r²SCAN single point with band energies, 2 runs (8 atoms, 240 k-points): 17 s (bands at 655 k-points) and 18 s (bands at 208 k-points) on 16 vCPUs (AMD EPYC).", "r²SCAN single point with band energies, 2 runs (8 atoms, 240 k-points): 15 s (bands at 53 k-points) and 18 s (bands at 40 k-points) on 4 vCPUs (AMD EPYC).", "Together these used 18 vCPU-minutes."]}}